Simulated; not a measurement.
{"formula": "AgInHfTe3", "space_group": "Cmcm", "property": "band gap", "method": {"name": "HSE06, without phonons or spin–orbit coupling, but for the values that name the coupling", "program": "dft", "known_error": "In our tests on nine compounds of Cu with an early transition metal, HSE06 was usually too wide, by 0.3 eV on average, and in two such oxides of Ag it was within 0.25."}, "notes": ["HSE06's band edges were sought on its k-mesh, at points where the ground state's bands lie at or near their edges, and where its own levels pointed to a narrower gap. So a place that symmetry doesn't fix is usually taken from those bands, and is only rough.", "The change that spin–orbit coupling makes to the gap is from HSE06 made self-consistent with it.", "Coordinates of k are in the reciprocal axes of the conventional cell.", "The remaining notes are on the crystal's structure and ground state.", "The ground state's two gaps alone don't show whether spin–orbit coupling has inverted the bands."], "caution": "Some of these results are doubtful; see the notes after them.", "structure": {"cell": {"a": 4.139, "b": 14.832, "c": 11.01}, "sites": [["Ag", "4c", 0, 0.4539, 0.25], ["In", "4c", 0, 0.7539, 0.25], ["Hf", "4a", 0, 0, 0], ["Te", "4c", 0, 0.0776, 0.25], ["Te", "8f", 0, 0.3628, 0.036]], "relaxed_in": "r²SCAN+rVV10", "starting_structure": "a calculated one from the Open Quantum Materials Database"}, "values": {"band_gap_eV": 0.37, "gap_type": "indirect", "valence_top_at": "Γ", "conduction_bottom_at": "near k = (0.38, 0.98, 0)", "least_direct_gap_eV": 0.47, "least_direct_gap_at": "Γ", "band_gap_with_spin_orbit_eV": 0.28, "least_direct_gap_with_spin_orbit_eV": 0.37}, "ground_state": {"method": "r²SCAN+rVV10", "program": "dft", "energy_above_hull_meV_per_atom": 111, "band_gap_eV": 0.16, "band_gap_with_spin_orbit_eV": 0.07, "magnetic_order": "none"}, "notes_on_the_results": {"notes": ["In so narrow a gap the coupling may have inverted the bands, which this calculation doesn't check."]}, "run_times": {"this_property": ["HSE06 single point with band energies, 6 runs (12 atoms): from 27 s (12 k-points, bands at 4 k-points) to 98 s (48 k-points, bands at 4 k-points) on 16 vCPUs (Intel Xeon), summing to 6.3 min.", "HSE06 single point, 3 runs (12 atoms): from 17 s (12 k-points) to 60 s (81 k-points) on 16 vCPUs (Intel Xeon), summing to 2.1 min.", "HSE06+SOC single point with band energies, 2 runs (12 atoms, 48 k-points): 14 min (bands at 2 k-points) and 16 min (bands at 4 k-points) on 16 vCPUs (Intel Xeon).", "Together these used 10 vCPU-hours."]}}